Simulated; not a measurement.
{"formula": "LiTl3Te2S6", "space_group": "C2/m", "property": "Bader charges", "method": {"name": "r²SCAN, with Bader's analysis of the density", "program": "our DFT code", "known_error": "In our tests on over 100 crystals, our DFT code's and VASP's mean charges of an element differed by 0.01 e in the median, and by about 0.3 e at most, in perchlorates, where our DFT code's match a calculation with all the electrons."}, "notes": ["A Bader charge is not an oxidation state: in a salt it's usually smaller, and in an alloy it also counts how the atoms share the space.", "Our own script averages the atoms' charges, and gives any maximum of the density on a bond between two like atoms of a non-metal or metalloid to those atoms.", "The values leave out spin–orbit coupling.", "The remaining notes are on the crystal's structure and ground state.", "The ground state's two gaps alone don't show whether spin–orbit coupling has inverted the bands.", "With spin–orbit coupling a gap in r²SCAN is usually too narrow, unless the bands are inverted, so it needn't be nearer the real one than the gap without."], "caution": "The crystal's structure or ground state is in some doubt; see the notes after the results.", "structure": {"cell": {"a": 6.817, "b": 11.761, "c": 7.676, "beta": 106.51}, "sites": [["Li", "2a", 0, 0, 0], ["Tl", "2d", 0, 0.5, 0.5], ["Tl", "4h", 0, 0.1605, 0.5], ["Te", "4g", 0, 0.3342, 0], ["S", "4i", 0.2743, 0, 0.8116], ["S", "8j", 0.2398, 0.1705, 0.206]], "relaxed_in": "r²SCAN", "starting_structure": "a calculated one from the Alexandria database"}, "values": {"mean_charges_e": {"Li": 0.91, "Tl": 0.6, "Te": 1.25, "S": -0.87}, "mean_basin_volumes_Å3": {"Li": 4.0, "Tl": 28.6, "Te": 20.1, "S": 27.5}}, "ground_state": {"method": "r²SCAN", "program": "our DFT code", "energy_above_hull_meV_per_atom": 55, "magnetic_order": "none"}, "notes_on_the_results": {"notes": ["The remaining notes are on the crystal's structure and ground state.", "In r²SCAN, a gap as narrow as this crystal's is often half the real one, or less."]}, "run_times": {"this_property": ["Our DFT code, r²SCAN single point with Bader charges (12 atoms, 160 k-points): 46 s on 4 vCPUs (Intel Xeon)."]}}